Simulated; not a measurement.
{"series": "Core levels of the products of the adsorption of compounds of Ta on Ru(0001), with a full layer of H in fcc hollows", "what_changes": "the ligands", "about": "These values are gathered from the members' own records, and the series may have further members that aren't given here. A pair of members is compared in the methods that have both. The methods disagree on it if two put it in opposite orders, each by more than any stated margin, and it's otherwise too close to tell if one is within that margin. Signs are counted likewise. A percentage is null where the mean size is within the margin. Agreement between methods doesn't show that they're right.", "quantities": [{"quantity": "Ta 4f7/2 binding energy from the Fermi level, in eV", "methods_and_checks": ["Plane-wave PAW DFT in VASP 6.6.1, as the difference of total energies with and without a core hole, corrected on a surface for the hole's periodic images. Each functional takes the same structure, which r²SCAN+rVV10 in our DFT code relaxed, mostly from a learned potential's proposal. Each element's binding energies are tied to one measured line, so the functionals' agreement on their size shows little, and it's their changes between members that test them. The runs have a frozen core, and on our test molecules r²SCAN's 2p shifts of Al, Si, P and S were on average 6 to 7% larger than all-electron PySCF's, by up to 0.6 eV, and some metals' were off by as large a share or more. A small shift whose initial- and final-state parts nearly cancel can be off by a larger one. A member with unlike atoms of an element gives the sort that its note names. Unless the quantity names an element, that atom can be of another element from one member to the next, as the one that binds comes first. Outside metals each face has its own zero, its vacuum level, so a change of binding energy between faces includes that of their potentials, and spectra wouldn't show it as it stands. Members can differ in their site and coverage, and their own records have the known errors."], "members": [{"member": "Ta(NMe2)5", "note": "4f7/2 of Ta in C10H31N5Ta (which has no bond to the surface), bonded to 5 N; its own record has a doubt; its sort is unchecked against measurements. With a hole in every cell the work function is under 2 eV, so the species probably draws too many electrons.", "r²SCAN": 25.08, "RPBE": 24.81, "PBEsol": 24.68}, {"member": "Ta(NtBu)(NEt2)3", "note": "4f7/2 of Ta in C16H40N4Ta (which has no bond to the surface), bonded to 4 N; its own record has a doubt; its sort is unchecked against measurements", "r²SCAN": 24.9, "RPBE": 24.63, "PBEsol": 24.48}], "agreement": {"margin": 0.1, "all methods": {"on_each_member's_sign": {"agree": 2, "disagree": 0}, "on_each_pair's_order": {"agree": 1, "disagree": 0}}, "RPBE against r²SCAN": {"on_each_member's_sign": {"agree": 2, "disagree": 0}, "on_each_pair's_order": {"agree": 1, "disagree": 0}, "mean_difference": -0.27, "mean_absolute_difference_as_percent_of_the_mean_size": 1.1, "mean_absolute_difference_in_changes_between_members_as_percent_of_their_mean_size": 0.0}, "PBEsol against r²SCAN": {"on_each_member's_sign": {"agree": 2, "disagree": 0}, "on_each_pair's_order": {"agree": 1, "disagree": 0}, "mean_difference": -0.41, "mean_absolute_difference_as_percent_of_the_mean_size": 1.6, "mean_absolute_difference_in_changes_between_members_as_percent_of_their_mean_size": 11.1}}}, {"quantity": "shift of the named atom's line from the free molecule's, in eV", "methods_and_checks": ["Plane-wave PAW DFT in VASP 6.6.1, as the difference of total energies with and without a core hole, corrected on a surface for the hole's periodic images. Each functional takes the same structure, which r²SCAN+rVV10 in our DFT code relaxed, mostly from a learned potential's proposal. Each element's binding energies are tied to one measured line, so the functionals' agreement on their size shows little, and it's their changes between members that test them. The runs have a frozen core, and on our test molecules r²SCAN's 2p shifts of Al, Si, P and S were on average 6 to 7% larger than all-electron PySCF's, by up to 0.6 eV, and some metals' were off by as large a share or more. A small shift whose initial- and final-state parts nearly cancel can be off by a larger one. A member with unlike atoms of an element gives the sort that its note names. Unless the quantity names an element, that atom can be of another element from one member to the next, as the one that binds comes first. Outside metals each face has its own zero, its vacuum level, so a change of binding energy between faces includes that of their potentials, and spectra wouldn't show it as it stands. Members can differ in their site and coverage, and their own records have the known errors."], "members": [{"member": "Ta(NMe2)5", "note": "4f7/2 of Ta in C10H31N5Ta (which has no bond to the surface), bonded to 5 N; counted from free Ta(NMe2)5's Ta bonded to 5 N; its own record has a doubt; its sort is unchecked against measurements. With a hole in every cell the work function is under 2 eV, so the species probably draws too many electrons.", "r²SCAN": 0.71, "RPBE": 0.64, "PBEsol": 0.81}, {"member": "Ta(NtBu)(NEt2)3", "note": "4f7/2 of Ta in C16H40N4Ta (which has no bond to the surface), bonded to 4 N; counted from free Ta(NtBu)(NEt2)3's Ta bonded to 4 N; its own record has a doubt; its sort is unchecked against measurements", "r²SCAN": 1.07, "RPBE": 0.99, "PBEsol": 1.06}], "agreement": {"margin": 0.1, "all methods": {"on_each_member's_sign": {"agree": 2, "disagree": 0}, "on_each_pair's_order": {"agree": 1, "disagree": 0}}, "RPBE against r²SCAN": {"on_each_member's_sign": {"agree": 2, "disagree": 0}, "on_each_pair's_order": {"agree": 1, "disagree": 0}, "mean_difference": -0.075, "mean_absolute_difference_as_percent_of_the_mean_size": 8.4, "mean_absolute_difference_in_changes_between_members_as_percent_of_their_mean_size": 2.8}, "PBEsol against r²SCAN": {"on_each_member's_sign": {"agree": 2, "disagree": 0}, "on_each_pair's_order": {"agree": 1, "disagree": 0}, "mean_difference": 0.045, "mean_absolute_difference_as_percent_of_the_mean_size": 6.2, "mean_absolute_difference_in_changes_between_members_as_percent_of_their_mean_size": 30.6}}}, {"quantity": "N 1s binding energy from the Fermi level, in eV", "methods_and_checks": ["Plane-wave PAW DFT in VASP 6.6.1, as the difference of total energies with and without a core hole, corrected on a surface for the hole's periodic images. Each functional takes the same structure, which r²SCAN+rVV10 in our DFT code relaxed, mostly from a learned potential's proposal. Each element's binding energies are tied to one measured line, so the functionals' agreement on their size shows little, and it's their changes between members that test them. The runs have a frozen core, and on our test molecules r²SCAN's 2p shifts of Al, Si, P and S were on average 6 to 7% larger than all-electron PySCF's, by up to 0.6 eV, and some metals' were off by as large a share or more. A small shift whose initial- and final-state parts nearly cancel can be off by a larger one. A member with unlike atoms of an element gives the sort that its note names. Unless the quantity names an element, that atom can be of another element from one member to the next, as the one that binds comes first. Outside metals each face has its own zero, its vacuum level, so a change of binding energy between faces includes that of their potentials, and spectra wouldn't show it as it stands. Members can differ in their site and coverage, and their own records have the known errors."], "members": [{"member": "Ta(NMe2)5", "note": "1s of N in C10H31N5Ta (which has no bond to the surface), bonded to H, 2 C and Ta; its own record has a doubt; its sort is unchecked against measurements. With a hole in every cell the work function is under 2 eV, so the species probably draws too many electrons.", "r²SCAN": 400.79, "RPBE": 400.78, "PBEsol": 400.73}, {"member": "Ta(NtBu)(NEt2)3", "note": "1s of N in C16H40N4Ta (which has no bond to the surface), bonded to H, 2 C and Ta; its own record has a doubt; its sort is unchecked against measurements. With a hole in every cell the work function is under 2 eV, so the species probably draws too many electrons.", "r²SCAN": 400.8, "RPBE": 400.83, "PBEsol": 400.77}], "agreement": {"margin": 0.1, "all methods": {"on_each_member's_sign": {"agree": 2, "disagree": 0}, "on_each_pair's_order": {"agree": 0, "disagree": 0, "too_close_to_tell": 1}}, "RPBE against r²SCAN": {"on_each_member's_sign": {"agree": 2, "disagree": 0}, "on_each_pair's_order": {"agree": 0, "disagree": 0, "too_close_to_tell": 1}, "mean_difference": 0.01, "mean_absolute_difference_as_percent_of_the_mean_size": 0.0, "mean_absolute_difference_in_changes_between_members_as_percent_of_their_mean_size": null}, "PBEsol against r²SCAN": {"on_each_member's_sign": {"agree": 2, "disagree": 0}, "on_each_pair's_order": {"agree": 0, "disagree": 0, "too_close_to_tell": 1}, "mean_difference": -0.045, "mean_absolute_difference_as_percent_of_the_mean_size": 0.0, "mean_absolute_difference_in_changes_between_members_as_percent_of_their_mean_size": null}}}, {"quantity": "C 1s binding energy from the Fermi level, in eV", "methods_and_checks": ["Plane-wave PAW DFT in VASP 6.6.1, as the difference of total energies with and without a core hole, corrected on a surface for the hole's periodic images. Each functional takes the same structure, which r²SCAN+rVV10 in our DFT code relaxed, mostly from a learned potential's proposal. Each element's binding energies are tied to one measured line, so the functionals' agreement on their size shows little, and it's their changes between members that test them. The runs have a frozen core, and on our test molecules r²SCAN's 2p shifts of Al, Si, P and S were on average 6 to 7% larger than all-electron PySCF's, by up to 0.6 eV, and some metals' were off by as large a share or more. A small shift whose initial- and final-state parts nearly cancel can be off by a larger one. A member with unlike atoms of an element gives the sort that its note names. Unless the quantity names an element, that atom can be of another element from one member to the next, as the one that binds comes first. Outside metals each face has its own zero, its vacuum level, so a change of binding energy between faces includes that of their potentials, and spectra wouldn't show it as it stands. Members can differ in their site and coverage, and their own records have the known errors."], "members": [{"member": "Ta(NMe2)5", "note": "1s of C in C10H31N5Ta (which has no bond to the surface), bonded to 3 H and N; its own record has a doubt; its sort is unchecked against measurements. With a hole in every cell the work function is under 2 eV, so the species probably draws too many electrons.", "r²SCAN": 286.67, "RPBE": 286.58, "PBEsol": 286.52}, {"member": "Ta(NtBu)(NEt2)3", "note": "1s of C in C16H40N4Ta (which has no bond to the surface), bonded to 2 H, N and C; its own record has a doubt; its sort is unchecked against measurements. With a hole in every cell the work function is under 2 eV, so the species probably draws too many electrons.", "r²SCAN": 287.04, "RPBE": 286.96, "PBEsol": 286.91}], "agreement": {"margin": 0.1, "all methods": {"on_each_member's_sign": {"agree": 2, "disagree": 0}, "on_each_pair's_order": {"agree": 1, "disagree": 0}}, "RPBE against r²SCAN": {"on_each_member's_sign": {"agree": 2, "disagree": 0}, "on_each_pair's_order": {"agree": 1, "disagree": 0}, "mean_difference": -0.085, "mean_absolute_difference_as_percent_of_the_mean_size": 0.0, "mean_absolute_difference_in_changes_between_members_as_percent_of_their_mean_size": 2.7}, "PBEsol against r²SCAN": {"on_each_member's_sign": {"agree": 2, "disagree": 0}, "on_each_pair's_order": {"agree": 1, "disagree": 0}, "mean_difference": -0.14, "mean_absolute_difference_as_percent_of_the_mean_size": 0.0, "mean_absolute_difference_in_changes_between_members_as_percent_of_their_mean_size": 5.4}}}, {"quantity": "shift from the substrate's own line, of a surface atom that the species has changed, in eV", "methods_and_checks": ["Plane-wave PAW DFT in VASP 6.6.1, as the difference of total energies with and without a core hole, corrected on a surface for the hole's periodic images. Each functional takes the same structure, which r²SCAN+rVV10 in our DFT code relaxed, mostly from a learned potential's proposal. Each element's binding energies are tied to one measured line, so the functionals' agreement on their size shows little, and it's their changes between members that test them. The runs have a frozen core, and on our test molecules r²SCAN's 2p shifts of Al, Si, P and S were on average 6 to 7% larger than all-electron PySCF's, by up to 0.6 eV, and some metals' were off by as large a share or more. A small shift whose initial- and final-state parts nearly cancel can be off by a larger one. A member with unlike atoms of an element gives the sort that its note names. Unless the quantity names an element, that atom can be of another element from one member to the next, as the one that binds comes first. Outside metals each face has its own zero, its vacuum level, so a change of binding energy between faces includes that of their potentials, and spectra wouldn't show it as it stands. Members can differ in their site and coverage, and their own records have the known errors."], "members": [{"member": "Ta(NMe2)5", "note": "3d5/2 of surface Ru bonded to 2 H and 9 Ru; its sort is unchecked against measurements", "r²SCAN": -0.28, "RPBE": -0.27, "PBEsol": -0.27}, {"member": "Ta(NtBu)(NEt2)3", "note": "3d5/2 of surface Ru bonded to 2 H and 9 Ru; its sort is unchecked against measurements", "r²SCAN": -0.28, "RPBE": -0.27, "PBEsol": -0.27}], "agreement": {"margin": 0.1, "all methods": {"on_each_member's_sign": {"agree": 2, "disagree": 0}, "on_each_pair's_order": {"agree": 0, "disagree": 0, "too_close_to_tell": 1}}, "RPBE against r²SCAN": {"on_each_member's_sign": {"agree": 2, "disagree": 0}, "on_each_pair's_order": {"agree": 0, "disagree": 0, "too_close_to_tell": 1}, "mean_difference": 0.01, "mean_absolute_difference_as_percent_of_the_mean_size": 3.6, "mean_absolute_difference_in_changes_between_members_as_percent_of_their_mean_size": null}, "PBEsol against r²SCAN": {"on_each_member's_sign": {"agree": 2, "disagree": 0}, "on_each_pair's_order": {"agree": 0, "disagree": 0, "too_close_to_tell": 1}, "mean_difference": 0.01, "mean_absolute_difference_as_percent_of_the_mean_size": 3.6, "mean_absolute_difference_in_changes_between_members_as_percent_of_their_mean_size": null}}}]}